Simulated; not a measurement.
{"formula": "CaAgSeBr", "space_group": "R-3m", "property": "spin–orbit splittings at the band edges", "method": {"name": "r²SCAN with spin–orbit coupling", "program": "dft", "known_error": "In our tests on 11 semiconductors with no atom heavier than tellurium, r²SCAN's split-off energies were typically 5% under the measured ones (in Carrier and Wei, arXiv:cond-mat/0403409), while its gaps are usually too narrow, and its spin splittings have had only one test against measurement (Sakano et al., arXiv:1205.3005)."}, "notes": ["The bands, and so the gap, were made self-consistent with spin–orbit coupling, with no atom moved.", "The crystal has an inversion, which with time reversal keeps every level twofold, so no band's spins are split.", "The remaining notes are on the crystal's structure and ground state.", "r²SCAN+rVV10 puts Cu's and Ag's filled d levels too high, so such a compound's gap is typically 0.6 to 1.1 eV too narrow, and can close."], "structure": {"cell": {"a": 4.285, "c": 39.713}, "sites": [["Ag", "6c", 0, 0, 0.1865], ["Ca", "6c", 0, 0, 0.4102], ["Se", "6c", 0, 0, 0.1174], ["Br", "6c", 0, 0, 0.2947]], "relaxed_in": "r²SCAN+rVV10", "starting_structure": "a calculated one from the Alexandria database"}, "values": {"r²SCAN_gap_without_the_coupling_eV": 2.11, "r²SCAN_gap_with_the_coupling_eV": 2.02, "valence_top_at": "Γ", "conduction_bottom_at": "Γ", "valence_spin_splitting_meV": 0, "valence_spin_splitting_coefficient_α_eV_Å": 0, "conduction_spin_splitting_meV": 0, "conduction_spin_splitting_coefficient_α_eV_Å": 0}, "ground_state": {"method": "r²SCAN+rVV10", "program": "dft", "energy_above_hull_meV_per_atom": 20, "magnetic_order": "none"}, "notes_on_the_results": {"notes": ["Without the coupling, the valence edge at Γ has three levels within 163 meV. With it, the second pair of levels there lies 117 meV lower than the first, and the third 271 meV lower. The closest fit to one threefold level has a split-off energy of 154 meV, with the reverse of the coupling's sign in p orbitals. That doesn't count as a value, since without the coupling another level lies only 54 meV beyond them, and may be among those pairs.", "Without the coupling, the conduction edge isn't a threefold level that lies clear of the other bands, so it gets no split-off energy."]}, "run_times": {"this_property": ["r²SCAN single point, 2 runs (8 atoms): 6 s (196 k-points) and 7 s (64 k-points) on 4 vCPUs.", "r²SCAN single point with band energies, 2 runs (8 atoms, 64 k-points): 3 s (bands at 3 k-points) and 7 s (bands at 48 k-points) on 4 vCPUs (AMD EPYC).", "r²SCAN+SOC single point with band energies (8 atoms, 64 k-points, with a search for the band edges over many further k-points): 16 s on 16 vCPUs (Intel Xeon).", "Together these used 5.8 vCPU-minutes."]}}